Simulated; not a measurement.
{"formula": "BaLa2F8", "space_group": "C2/m", "property": "effective masses", "method": {"name": "r²SCAN without spin–orbit coupling or phonons, as the bare bands' conductivity masses, averaged over each edge's carriers at 300 K", "program": "The DFT code and BoltzTraP2 26.3.1"}, "notes": ["A carrier's mass is the harmonic mean over directions.", "The distance to the next band is the least at one k-point, among the states within 0.1 eV of the edge.", "A density-of-states mass gives the effective density of states at 300 K, and can lie under the conductivity mass where a band isn't parabolic.", "Values are capped at 50 mₑ. A heavier mass is only rough, and the interpolation's noise can make it far too light.", "The remaining notes are on the crystal's structure and ground state.", "The gap of a halide in r²SCAN is typically 25 to 35% too narrow, by our tests."], "caution": "Some of these results are doubtful; see the notes after them.", "values": {"electron_mass_mₑ": 16, "electron_masses_by_direction_mₑ": {"at 8° from c": 10, "at 8° from the normal to the bc plane": 20, "along b": 24}, "electron_density_of_states_mass_mₑ": 8.1, "effective_density_of_conduction_states_at_300_K_per_cm3": 5.8e+20, "conduction_bottom_at": "Γ", "distance_to_the_next_conduction_band_eV": 0.01, "hole_mass_mₑ": 3.4, "hole_masses_by_direction_mₑ": {"at 12° from c": 1.3, "at 12° from the normal to the bc plane": 8.1, "along b": "over 50"}, "hole_density_of_states_mass_mₑ": 6.1, "effective_density_of_valence_states_at_300_K_per_cm3": 3.8e+20, "valence_top_at": "Γ", "distance_to_the_next_valence_band_eV": 0.23}, "structure": {"cell": {"a": 11.562, "b": 7.504, "c": 4.27, "beta": 104.25}, "sites": [["Ba", "2a", 0, 0, 0], ["La", "4i", 0.329, 0, 0.6072], ["F", "4i", 0.225, 0, 0.0341], ["F", "4i", 0.4462, 0, 0.2034], ["F", "8j", 0.1344, 0.1915, 0.4671]], "relaxed_in": "r²SCAN", "starting_structure": "a calculated one from the Alexandria database"}, "ground_state": {"method": "r²SCAN", "program": "dft", "energy_above_hull_meV_per_atom": 95, "magnetic_order": "none"}, "notes_on_the_results": {"notes": ["Holes, whose edge lies at Γ: 1.31 mₑ at 12° from c, 8.10 at 12° from the normal to the bc plane and 110 along b, with a harmonic mean of 3.36. Their density-of-states mass, with all bands and valleys, is 6.12 mₑ. At the edge's own wavevector, the next band lies 0.32 eV lower. Among the states within 0.1 eV of the edge, that vertical distance falls to about 0.23 eV.", "The remaining notes are on the crystal's structure and ground state.", "Another structure of this formula, one built by analogy with a form of BaY₂F₈, in space group C2/m too but with its atoms arranged differently, lies 56 meV per atom below the crystal."], "on_the_method": {"known_error": "We have no test on bands as narrow as its electrons' and holes', whose masses depend strongly on the functional, and whose real carriers often hop as small polarons."}}, "run_times": {"this_property": ["r²SCAN single point with band energies (11 atoms, 50 k-points, bands at 88 k-points): 22 s on 4 vCPUs (Intel Xeon).", "r²SCAN single point with band energies, 4 runs (11 atoms, 50 k-points): from 9 s to 18 s (both of those: bands at 320 k-points) on 16 vCPUs, summing to 61 s.", "BoltzTraP2, band interpolation and Boltzmann transport (11 atoms, 16 bands, 602 irreducible k-points): 14 s on 4 vCPUs (AMD EPYC).", "Together these used 19 vCPU-minutes."]}}